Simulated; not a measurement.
{"title": "Co-reactant's ligand exchange, on hydroxylated monoclinic ZrO₂(001), with 7.5 bridging OH per nm²: first Hf(NMe₂)₄ binds at O–H and loses NMe₂ as HNMe₂; and in this step H₂O replaces the grafted group's NMe₂ with OH, releasing HNMe₂", "sort": "co-reactant's ligand exchange", "process": "Steps of this sort occur in a co-reactant's half-cycle of atomic layer deposition. These molecules and this surface are one of many combinations that were calculated for comparison, and need not be a working process.", "equation": "O–Hf(NMe₂)₃* + H₂O → O–Hf(NMe₂)₂(OH)* + HNMe₂", "notation": "A star marks what is bound to the surface. The atoms before a grafted atom count the surface's hydrogens that its ligands have taken, and it may be bonded to more. NMe₂ is dimethylamido.", "surface": "hydroxylated monoclinic ZrO₂(001), with 7.5 bridging OH per nm², carrying the product of O–H* + Hf(NMe₂)₄ → O–Hf(NMe₂)₃* + HNMe₂. Its Hf atom is bonded to two O and one OH of the face's own", "molecules": ["Hf(NMe₂)₄, tetrakis(dimethylamido)hafnium (TDMAH)", "H₂O, water", "HNMe₂, dimethylamine"], "series": [{"series": "on several surfaces: first Hf(NMe₂)₄ binds at X–H and loses NMe₂ as HNMe₂; and in this step H₂O replaces the grafted group's NMe₂ with OH, releasing HNMe₂", "what_changes": "the surface", "here": "hydroxylated monoclinic ZrO₂(001), with 7.5 bridging OH per nm²"}, {"series": "on hydroxylated monoclinic ZrO₂(001), with 7.5 bridging OH per nm²: first M(NMe₂)₄ binds at O–H and loses NMe₂ as HNMe₂; and in this step H₂O replaces the grafted group's NMe₂ with OH, releasing HNMe₂", "what_changes": "the central atom M", "here": "Hf"}, {"series": "on hydroxylated monoclinic ZrO₂(001), with 7.5 bridging OH per nm²: first HfL₄ binds at O–H and loses L as HL; and in this step H₂O replaces the grafted group's L with OH, releasing HL", "what_changes": "the ligand L", "here": "NMe₂"}, {"series": "on hydroxylated monoclinic ZrO₂(001), with 7.5 bridging OH per nm²: first a precursor of Hf binds at O–H and loses NMe₂ as HNMe₂; and in this step H₂O replaces the grafted group's NMe₂ with OH, releasing HNMe₂", "what_changes": "the rest of the precursor", "here": "Hf(NMe₂)₄"}], "method": {"slab": "The slab was cut from the bulk crystal, with 4 trilayers, of which the lowest is held. Water was split on it, at places that were sought with the learned potential PET-MAD and ranked in r²SCAN+rVV10. Its back has the same ending, which is held too. The cell has r²SCAN+rVV10's own lattice constants. For this record DFT relaxed all but the 36 held atoms of the slab's 147 (HfZr₃₂C₆H₃₃N₃O₇₂), in a periodic cell of 10.26 by 10.46 Å at 90° (1.07 nm²) that is 30 Å high.", "dft": "Plane-wave PAW DFT in our DFT code, with a cutoff of 540 eV (around which the plane waves fade out), the Γ point alone, Gaussian smearing of 0.01 eV and a dipole correction. Each gas is one molecule in a box, at the same cutoff. Structures were converged on r²SCAN+rVV10's own forces, to 0.03 eV/Å unless a doubt says otherwise, by our optimiser, in which a learned potential only chooses the next point. Each energy is then a single point with a search for lower electronic states, magnetic ones included. The values in HSE06-D3(BJ), rev-vdW-DF2, RPBE and ωB97M-V are such single points on r²SCAN+rVV10's structures, and not those methods' own minima or saddles. RPBE has no dispersion term, so can put a state that dispersion binds, as it does a large adsorbed molecule, far too high.", "search": "Paths were searched with the potential PET-MAD (PET-MAD-S 1.6, learned from r²SCAN without spin), with D3(BJ) added. From 10 choices of reacting atoms it relaxed 205 poses with the bonds half made, tried to climb from 32 of them to saddles, and drove the bonds from 20 other starts, and found 25 paths, repeats included. The choices were of these sorts: at the grafted Hf, with the molecule's hydrogen going straight to the NMe₂; at the grafted Hf, with the molecule's proton passed on by an OH bonded to two Zr; at the grafted Hf, with the molecule's proton passed on by an OH bonded to one Hf and two Zr. A second learned potential made 166 further searches for saddles and relaxed 200 poses of the adsorbed gas. 4 of the lowest paths were then tried in DFT. The record gives one that runs downhill from the gas if there is one, and otherwise the lowest, preferring those without side reactions. Each saddle has a negative curvature in DFT, and was followed down on both sides. A lower path, or another reaction altogether, may exist. Any barrier between the gas and the path's start wasn't searched for in DFT.", "zero_point_terms": "They are harmonic, from the vibrations of 19 atoms at and around the reacting bonds, with all the others held. Each is for r²SCAN+rVV10's own states, and needn't suit a method whose value is between others.", "warnings": "The optimiser's points go through the program's interface for dynamics, which can warn of a trajectory's energy whenever the search jumps to an unrelated structure. A real change of electronic state at a given structure shows against its single point, and is then listed as a doubt."}, "known_errors": ["This sort of step missed our check against measurements. Against 4 measured apparent activation energies, of silanes with silica's OH and of water with Al–CH₃, with zero-point terms added, r²SCAN+rVV10 was off by 0.27 eV on average (31% of their mean size), and too low in 2. On the same structures the error was 0.26 eV (30%) in HSE06-D3(BJ), 0.28 eV (33%) in rev-vdW-DF2, 0.48 eV (56%) in RPBE. Of 5 differences over 0.3 eV between those cases, r²SCAN+rVV10 had the right sign in 3, and was off by 0.45 eV (55%) on average. One reference was measured in supercritical CO₂, and one is our slope through two measured rates. No barrier of a metal precursor, or on a nitride, was checked. As a rough test of energies, one molecule's ligand exchanges in r²SCAN+rVV10 released this share of a whole cycle's measured heat, which includes the film's condensation: 72% for Al₂O₃.", "In 97 random steps of this kind, searched with one potential, a second search with twice the tries found a path more than 0.1 eV lower, or one with no barrier, in 16, where barriers averaged 0.9 eV. Three slower ones hadn't ended, and neither search can find a mechanism that wasn't among its routes.", "On our structures, mostly of non-metals, VASP's single points repeated 133 of r²SCAN+rVV10's barriers to 0.008 eV on average (1% of their mean size), and 159 reaction energies to 0.012 eV (1%). A finer k-mesh moved such values by under 0.01 eV on average (under 1%), and by 0.17 eV at most.", "Energies are electronic ones, extrapolated to no smearing, with no zero-point, thermal or entropy terms and no spin–orbit coupling. They hold for this slab and coverage, and the slab's size wasn't varied for this case."], "doubts": ["Some of these results are doubtful; see the notes after them."], "reacting_bonds": {"site_and_mechanism": "at the grafted Hf, with the molecule's hydrogen going straight to the NMe₂", "bonds_to_form": ["H149–N140", "Hf120–O148"], "bonds_to_break": ["O148–H149"], "bonds_free_to_break_or_stay": ["Hf120–N140"]}, "outcome": "Two saddles were found on the path. The path's largest rise is from intermediate 1 to the products apart.", "values": [{"quantity": "barrier", "definition": "The energy of saddle 2 less that of intermediate 1. It's the path's largest rise from a minimum to a later saddle.", "eV": {"r²SCAN+rVV10": 0.27, "HSE06-D3(BJ)": 0.3, "rev-vdW-DF2": 0.29, "RPBE": 0.34, "ωB97M-V": 0.25}, "agreement": "The slab's 4 methods with dispersion span 0.05 eV, or 19% of r²SCAN+rVV10's value.", "zero_point_term_to_add_eV": {"r²SCAN+rVV10": -0.01}}, {"quantity": "saddle's energy from the gas", "definition": "The energy of saddle 1 less that of the reactants apart. It's negative where the saddle lies below the gas's level.", "eV": {"r²SCAN+rVV10": -0.94, "HSE06-D3(BJ)": -0.81, "rev-vdW-DF2": -0.79, "RPBE": -0.11, "ωB97M-V": -0.88}, "agreement": "The slab's 4 methods with dispersion agree on the sign, and span 0.15 eV, or 16% of r²SCAN+rVV10's value. RPBE, without dispersion, has the same sign as r²SCAN+rVV10.", "zero_point_term_to_add_eV": {"r²SCAN+rVV10": 0.08}}, {"quantity": "reverse barrier", "definition": "The energy of saddle 1 less that of intermediate 1. It's the largest such rise on the way back from the path's end.", "eV": {"r²SCAN+rVV10": 0.45, "HSE06-D3(BJ)": 0.47, "rev-vdW-DF2": 0.45, "RPBE": 0.64, "ωB97M-V": 0.5}, "agreement": "The slab's 4 methods with dispersion span 0.05 eV, or 11% of r²SCAN+rVV10's value.", "zero_point_term_to_add_eV": {"r²SCAN+rVV10": -0.13}}, {"quantity": "largest rise", "definition": "Each method's own largest rise from one state to a later one, between the reactants and the products, among the states that it calculated. In r²SCAN+rVV10 it's from intermediate 1 to the products apart.", "eV": {"r²SCAN+rVV10": 1.06, "HSE06-D3(BJ)": 1.08, "rev-vdW-DF2": 0.94, "RPBE": 0.34, "ωB97M-V": 1.11}, "agreement": "The slab's 4 methods with dispersion span 0.17 eV, or 16% of r²SCAN+rVV10's value.", "zero_point_term_to_add_eV": {"r²SCAN+rVV10": -0.08}}, {"quantity": "adsorption energy", "definition": "The energy of the path's start less that of the reactants apart. It's negative where the gas binds, before it reacts. Only places near the reacting sites were searched.", "eV": {"r²SCAN+rVV10": -0.98, "HSE06-D3(BJ)": -0.85, "rev-vdW-DF2": -0.81, "RPBE": -0.13, "ωB97M-V": -0.98}, "agreement": "The slab's 4 methods with dispersion agree on the sign, and span 0.17 eV, or 17% of r²SCAN+rVV10's value. RPBE, without dispersion, has the same sign as r²SCAN+rVV10.", "zero_point_term_to_add_eV": {"r²SCAN+rVV10": 0.15}}, {"quantity": "reaction energy", "definition": "The energy of the products apart less that of the reactants apart. It's negative where the step releases energy. The surface after was relaxed from this path's end, and may not be in its lowest form.", "eV": {"r²SCAN+rVV10": -0.32, "HSE06-D3(BJ)": -0.2, "rev-vdW-DF2": -0.3, "RPBE": -0.79, "ωB97M-V": -0.27}, "agreement": "The slab's 4 methods with dispersion agree on the sign, and span 0.12 eV, or 38% of r²SCAN+rVV10's value. RPBE, without dispersion, has the same sign as r²SCAN+rVV10.", "zero_point_term_to_add_eV": {"r²SCAN+rVV10": 0.13}}, {"quantity": "reaction energy to the lowest product found", "definition": "The same equation's energy, to the lowest product of a separate search over sites and conformers, which a learned potential proposed and DFT relaxed. No path to that product was calculated. This case's series take this value. Its route or site, before it relaxed: at the grafted Hf, with the molecule's proton passed on by an OH bonded to two Zr. In it Zr99 is bonded to O107, O89, O88, O103, O115, O148 and O83; O114 is bonded to H149, Zr100 and Zr95; Hf120 is bonded to N140, N122, O148, O103, O113 and O105; O148 is bonded to H150, Hf120 and Zr99; H149 is bonded to O114.", "eV": {"r²SCAN+rVV10": -0.96, "HSE06-D3(BJ)": -0.88, "rev-vdW-DF2": -0.95, "RPBE": -1.76, "ωB97M-V": -0.91}, "agreement": "The slab's 4 methods with dispersion agree on the sign, and span 0.08 eV, or 8% of r²SCAN+rVV10's value. RPBE, without dispersion, has the same sign as r²SCAN+rVV10."}, {"quantity": "reaction energy before anything leaves", "definition": "The energy of the path's end less that of the reactants apart.", "eV": {"r²SCAN+rVV10": -1.12, "HSE06-D3(BJ)": -0.97, "rev-vdW-DF2": -0.96, "RPBE": -0.45, "ωB97M-V": -1.14}, "agreement": "The slab's 4 methods with dispersion agree on the sign, and span 0.18 eV, or 16% of r²SCAN+rVV10's value. RPBE, without dispersion, has the same sign as r²SCAN+rVV10.", "zero_point_term_to_add_eV": {"r²SCAN+rVV10": 0.22}}, {"quantity": "desorption energy of what leaves", "definition": "The energy of the products apart less that of the path's end. It includes the surface's relaxation afterwards, and no barrier to it was searched for.", "eV": {"r²SCAN+rVV10": 0.8, "HSE06-D3(BJ)": 0.77, "rev-vdW-DF2": 0.67, "RPBE": -0.34, "ωB97M-V": 0.87}, "agreement": "The slab's 4 methods with dispersion agree on the sign, and span 0.20 eV, or 25% of r²SCAN+rVV10's value. RPBE, without dispersion, has the opposite sign to r²SCAN+rVV10.", "zero_point_term_to_add_eV": {"r²SCAN+rVV10": -0.09}}], "rate_constants": {"about": "log₁₀ of rates in s⁻¹ over one saddle at one site, by harmonic transition-state theory. Each takes its method's energies, and r²SCAN+rVV10's quantum vibrations of the atoms that the zero-point terms cover, with those under 50 cm⁻¹ raised to that. The spread is that of the methods with dispersion. It isn't the whole error, since tunnelling, other paths, anharmonic motion and the other atoms' entropy are left out. None is given where a barrier is too low for the theory, or from a molecule that the method binds by under 3kT. They haven't been checked against measurements, and aren't rates of growth or etching.", "tables": [{"of": "Backwards from intermediate 1 over saddle 1. The molecule can desorb instead, so this doesn't rank gases by how readily they react.", "rates": [{"celsius": 100, "log10_per_second": {"r²SCAN+rVV10": 8.3, "HSE06-D3(BJ)": 8.0, "rev-vdW-DF2": 8.1, "RPBE": null, "ωB97M-V": 7.6}, "spread_in_decades": 0.7}, {"celsius": 200, "log10_per_second": {"r²SCAN+rVV10": 9.2, "HSE06-D3(BJ)": 9.0, "rev-vdW-DF2": 9.1, "RPBE": null, "ωB97M-V": 8.7}, "spread_in_decades": 0.5}, {"celsius": 300, "log10_per_second": {"r²SCAN+rVV10": 9.8, "HSE06-D3(BJ)": 9.6, "rev-vdW-DF2": 9.7, "RPBE": null, "ωB97M-V": 9.4}, "spread_in_decades": 0.4}, {"celsius": 400, "log10_per_second": {"r²SCAN+rVV10": 10.3, "HSE06-D3(BJ)": 10.1, "rev-vdW-DF2": 10.2, "RPBE": null, "ωB97M-V": 9.9}, "spread_in_decades": 0.4}]}]}, "states": {"about": "All of these are r²SCAN+rVV10's, unless a key names another method. An atom's number is its place in the cell, and a bonded neighbour is any atom within about 1.3 times the sum of the covalent radii, which at a saddle can be a mere contact. Energies count from the surface before the step, with any arriving gas far away. An imaginary wavenumber is from DFT's curvature along a direction that the optimiser's model gave, so its size is a lower limit. Stiff vibrations are the harmonic ones above 1300 cm⁻¹, of the atoms around the reacting bonds alone. A slab's gap and edges are those of the whole thin slab at its k-points, surface states and underside included, so they aren't the material's own. Where a molecule has no bound empty level, its LUMO is a state of its box. The dipole is the whole cell's, and is positive where its positive end is on top.", "in_order": [{"state": "the surface before the step", "is": "a minimum", "lengths_Å": {"Hf120–N140": 2.08}, "bonded_neighbours_Å": {"Hf120": "N122 2.06, N140 2.08, N131 2.18, O103 2.14, O113 2.20, O105 2.24", "N140": "C141 1.44, C139 1.45, Hf120 2.08"}, "bader_charges_e": {"Hf120": 2.58, "N140": -1.25}, "gap_eV": {"r²SCAN+rVV10": 2.4, "HSE06-D3(BJ)": 3.32}, "band_edges_from_the_vacuum_eV": {"r²SCAN+rVV10": {"highest_filled": -4.76, "lowest_empty": -2.36}, "HSE06-D3(BJ)": {"highest_filled": -5.35, "lowest_empty": -2.03}}, "dipole_e_Å": 0.19}, {"state": "the arriving gas", "is": "a molecule of H₂O", "lengths_Å": {"O148–H149": 0.96}, "stiff_vibrations_per_cm": [1642, 3811, 3913], "bonded_neighbours_Å": {"O148": "H149 0.96, H150 0.96", "H149": "O148 0.96"}, "bader_charges_e": {"O148": -1.13, "H149": 0.57}, "homo_lumo_gap_eV": {"r²SCAN+rVV10": 7.22, "HSE06-D3(BJ)": 7.97}}, {"state": "the path's start", "is": "a minimum", "energy_eV": -0.98, "lengths_Å": {"H149–N140": 1.97, "Hf120–O148": 3.51, "O148–H149": 0.99, "Hf120–N140": 2.14}, "bonded_neighbours_Å": {"Hf120": "N122 2.08, N140 2.14, N131 2.18, O103 2.14, O105 2.17, O113 2.20", "N140": "C141 1.46, C139 1.46, Hf120 2.14", "O148": "H150 0.97, H149 0.99, Zr97 2.37", "H149": "O148 0.99"}, "bader_charges_e": {"Hf120": 2.6, "N140": -1.26, "O148": -1.25, "H149": 0.62, "sum over the atoms from the gas": -0.01}, "gap_eV": {"r²SCAN+rVV10": 2.72, "HSE06-D3(BJ)": 3.66}, "dipole_e_Å": 0.3, "other_bonds_since_the_reactants": "Zr97–O148 formed"}, {"state": "saddle 1", "is": "a saddle", "energy_eV": -0.94, "lengths_Å": {"H149–N140": 1.48, "Hf120–O148": 3.44, "O148–H149": 1.1, "Hf120–N140": 2.22}, "angles_deg": {"O148–H149–N140": 167, "Hf120–N140–H149": 93, "H149–O148–Hf120": 42, "N140–Hf120–O148": 48}, "imaginary_wavenumber_per_cm": 212, "bonded_neighbours_Å": {"Hf120": "N122 2.08, N131 2.16, N140 2.22, O103 2.11, O105 2.16, O113 2.20", "N140": "C139 1.47, C141 1.47, Hf120 2.22", "O148": "H150 0.96, H149 1.10, Zr97 2.29", "H149": "O148 1.10"}, "bader_charges_e": {"Hf120": 2.62, "N140": -1.25, "O148": -1.25, "H149": 0.59}, "gap_eV": {"r²SCAN+rVV10": 2.82, "HSE06-D3(BJ)": 3.77}, "dipole_e_Å": 0.35, "other_bonds_since_the_reactants": "Zr97–O148 formed"}, {"state": "intermediate 1", "is": "a minimum", "energy_eV": -1.39, "lengths_Å": {"H149–N140": 1.04, "Hf120–O148": 3.69, "O148–H149": 1.78, "Hf120–N140": 2.41}, "bonded_neighbours_Å": {"Hf120": "O103 2.04, O105 2.13, O113 2.21, N122 2.09, N131 2.09, N140 2.41", "N140": "H149 1.04, C139 1.47, C141 1.48, Hf120 2.41", "O148": "H150 0.97, Zr97 2.10", "H149": "N140 1.04"}, "bader_charges_e": {"Hf120": 2.6, "N140": -1.16, "O148": -1.28, "H149": 0.46}, "gap_eV": {"r²SCAN+rVV10": 2.83, "HSE06-D3(BJ)": 3.78}, "dipole_e_Å": 0.53, "other_bonds_since_the_reactants": "Zr97–O148 formed"}, {"state": "saddle 2", "is": "a saddle", "energy_eV": -1.11, "lengths_Å": {"H149–N140": 1.02, "Hf120–O148": 2.68, "O148–H149": 2.02, "Hf120–N140": 2.47}, "angles_deg": {"O148–H149–N140": 132, "Hf120–N140–H149": 85, "H149–O148–Hf120": 65, "N140–Hf120–O148": 66}, "imaginary_wavenumber_per_cm": 41, "bonded_neighbours_Å": {"Hf120": "O105 2.04, O103 2.08, O113 2.22, O148 2.68, N122 2.09, N131 2.18, N140 2.47", "N140": "H149 1.02, C139 1.47, C141 1.48, Hf120 2.47", "O148": "H150 0.96, Zr97 2.19, Hf120 2.68", "H149": "N140 1.02"}, "bader_charges_e": {"Hf120": 2.62, "N140": -1.12, "O148": -1.25, "H149": 0.4}, "gap_eV": {"r²SCAN+rVV10": 2.9, "HSE06-D3(BJ)": 3.88}, "dipole_e_Å": 0.58, "other_bonds_since_the_reactants": "Zr97–O148 formed"}, {"state": "the path's end", "is": "a minimum", "energy_eV": -1.12, "lengths_Å": {"H149–N140": 1.02, "Hf120–O148": 2.44, "O148–H149": 2.07, "Hf120–N140": 2.49}, "bonded_neighbours_Å": {"Hf120": "O105 2.05, O103 2.11, O113 2.22, O148 2.44, N122 2.09, N131 2.21, N140 2.49", "N140": "H149 1.02, C139 1.47, C141 1.48, Hf120 2.49", "O148": "H150 0.96, Zr97 2.24, Hf120 2.44", "H149": "N140 1.02"}, "bader_charges_e": {"Hf120": 2.62, "N140": -1.11, "O148": -1.25, "H149": 0.39}, "gap_eV": {"r²SCAN+rVV10": 2.91, "HSE06-D3(BJ)": 3.89}, "dipole_e_Å": 0.6, "other_bonds_since_the_reactants": "Zr97–O148 formed"}, {"state": "the surface after the step", "is": "a minimum", "lengths_Å": {"Hf120–O148": 2.29}, "stiff_vibrations_per_cm": [3793, 3829], "bonded_neighbours_Å": {"Hf120": "O105 2.02, O103 2.08, O113 2.14, O148 2.29, N122 2.04, N131 2.20", "O148": "H150 0.96, Zr97 2.25, Hf120 2.29"}, "bader_charges_e": {"Hf120": 2.6, "O148": -1.25}, "gap_eV": {"r²SCAN+rVV10": 2.99, "HSE06-D3(BJ)": 3.97}, "band_edges_from_the_vacuum_eV": {"r²SCAN+rVV10": {"highest_filled": -5.06, "lowest_empty": -2.07}, "HSE06-D3(BJ)": {"highest_filled": -5.68, "lowest_empty": -1.71}}, "dipole_e_Å": 0.36, "other_bonds_since_the_reactants": "Zr97–O148 formed"}, {"state": "the leaving gas", "is": "a molecule of C₂H₇N", "lengths_Å": {"H149–N140": 1.01}, "bonded_neighbours_Å": {"N140": "H149 1.01, C141 1.45, C139 1.45", "H149": "N140 1.01"}, "bader_charges_e": {"N140": -1.03, "H149": 0.34}, "homo_lumo_gap_eV": {"r²SCAN+rVV10": 5.16, "HSE06-D3(BJ)": 5.61}}]}, "structures": {"about": "Positions in Å of the reacting groups and the atoms that hold them, with the vacuum along +z. The slab is periodic in its plane, so two bonded atoms may be printed a cell apart. The minima and saddles are r²SCAN+rVV10's.", "the path's start": "Zr97 3.86 5.52 15.88; O103 0.48 4.22 16.49; O105 2.26 6.40 16.85; O113 3.06 3.94 17.16; Hf120 1.44 4.96 18.25; N122 1.39 3.15 19.27; N131 -0.55 5.85 18.42; C139 2.55 5.59 21.16; N140 2.41 6.09 19.79; C141 2.61 7.53 19.84; H142 2.27 4.54 21.24; H143 3.58 5.70 21.53; H144 1.91 6.16 21.84; H145 2.40 8.00 18.88; H146 1.95 7.99 20.58; H147 3.63 7.80 20.13; O148 4.66 6.33 17.96; H149 4.06 6.10 18.72; H150 5.59 6.23 18.19", "saddle 1": "Zr97 3.86 5.53 15.91; O103 0.47 4.22 16.49; O105 2.21 6.39 16.83; O113 3.02 3.92 17.16; Hf120 1.40 4.96 18.23; N122 1.38 3.17 19.29; N131 -0.55 5.86 18.48; C139 3.05 5.59 20.96; N140 2.64 6.11 19.66; C141 2.60 7.57 19.80; H142 3.07 4.50 20.98; H143 4.05 5.95 21.24; H144 2.36 5.92 21.75; H145 2.24 8.05 18.89; H146 1.95 7.87 20.63; H147 3.60 7.98 20.02; O148 4.56 6.30 17.95; H149 3.81 6.12 18.75; H150 5.47 6.21 18.25", "saddle 2": "Zr97 3.88 5.50 15.95; O103 0.52 4.19 16.59; O105 2.19 6.46 16.79; O113 2.95 3.77 17.03; Hf120 1.56 5.07 18.16; N122 1.86 3.58 19.59; N131 -0.48 5.80 18.46; C139 1.83 6.19 21.39; N140 2.22 6.56 20.02; C141 2.32 8.04 19.93; H142 1.75 5.10 21.47; H143 2.54 6.57 22.12; H144 0.85 6.62 21.61; H145 2.50 8.35 18.91; H146 1.38 8.48 20.27; H147 3.12 8.41 20.58; O148 4.13 5.80 18.10; H149 3.17 6.24 19.83; H150 4.89 5.29 18.42", "the path's end": "Zr97 3.87 5.49 15.94; O103 0.55 4.18 16.61; O105 2.19 6.46 16.76; O113 2.96 3.73 17.02; Hf120 1.64 5.08 18.18; N122 1.94 3.62 19.64; N131 -0.42 5.81 18.45; C139 1.72 6.24 21.44; N140 2.19 6.59 20.09; C141 2.33 8.06 19.97; H142 1.60 5.17 21.52; H143 2.41 6.61 22.21; H144 0.75 6.71 21.60; H145 2.61 8.34 18.96; H146 1.38 8.53 20.21; H147 3.08 8.43 20.68; O148 4.00 5.72 18.16; H149 3.14 6.24 19.97; H150 4.69 5.14 18.49"}, "notes_on_the_results": {"doubts": ["This path's product lies 0.6 eV above the lowest that was found in r²SCAN+rVV10, so the rise to it is this path's alone, and the step's may be far lower.", "The barrier counts from intermediate 1, in which a bond has already changed, and which lies 0.40 eV below the whole adsorbed gas."]}, "run_times": ["search for the lowest product with the learned potential PET-MAD and D3(BJ), 2 runs (150 to 157 atoms): 697 to 850 s each on 16 vCPUs (AMD EPYC, Intel Xeon).", "first guesses at the step's saddles with the learned potential PET-MAD and D3(BJ), 2 runs (150 to 157 atoms): 720 to 1,276 s each on 16 vCPUs (AMD EPYC).", "relaxations with a learned potential, and not DFT, 3 runs (140 to 150 atoms): 32 to 64 s each on one shared H100.", "checks of the proposed structures with the learned potential PET-MAD and D3(BJ), 3 runs (150 to 157 atoms): 87 to 674 s each on 8 vCPUs (AMD EPYC, Intel Xeon).", "r²SCAN+rVV10 relaxation in our DFT code, with the learned potential PET-MAD choosing the steps, 15 runs (120 to 150 atoms): 49 to 233 s each on 16 vCPUs (AMD EPYC, Intel Xeon).", "r²SCAN+rVV10 single point in our DFT code, with a search for lower electronic states, 20 runs (120 to 150 atoms): 84 to 414 s each on 16 vCPUs (AMD EPYC, Intel Xeon, Intel Xeon 6975P-C).", "r²SCAN+rVV10 relaxation of a molecule in our DFT code, with the learned potential PET-MAD choosing the steps (37 atoms): 97 s on 16 vCPUs (AMD EPYC).", "r²SCAN+rVV10 single point of a molecule in our DFT code, with a search for lower electronic states (37 atoms): 53 s on 16 vCPUs (AMD EPYC).", "search for the step's paths with the learned potential PET-MAD and D3(BJ) (150 atoms): 5,827 s on 16 vCPUs (Intel Xeon).", "searches for saddles and their ends with a learned potential, and not DFT, 3 runs (150 atoms): 29 to 790 s each on one shared H100.", "turning groups about their bonds, with no energies: 5 s on 4 vCPUs (AMD EPYC).", "r²SCAN+rVV10 relaxation of a molecule in our DFT code, with the learned potential PET-MAD choosing the steps, 3 runs (3 to 10 atoms): 12 to 66 s each on 8 vCPUs (AMD EPYC, Intel Xeon).", "r²SCAN+rVV10 single point of a molecule in our DFT code, with a search for lower electronic states, 3 runs (3 to 10 atoms): 15 to 64 s each on 8 vCPUs (AMD EPYC, Intel Xeon).", "r²SCAN+rVV10 search for saddles and their ends in our DFT code, with the learned potential PET-MAD choosing the steps (150 atoms): 3,956 s on 16 vCPUs (Intel Xeon).", "rev-vdW-DF2 single point in our DFT code, with a search for lower electronic states, 2 runs (140 to 147 atoms): 48 to 154 s each on 16 vCPUs (AMD EPYC, Intel Xeon).", "RPBE single point in our DFT code, with a search for lower electronic states, 2 runs (140 to 147 atoms): 36 to 59 s each on 16 vCPUs (AMD EPYC, Intel Xeon 6975P-C).", "HSE06-D3(BJ) single point in our DFT code, with a search for lower electronic states, 2 runs (140 to 147 atoms): 341 to 1,302 s each on 16 vCPUs (AMD EPYC, Intel Xeon).", "ωB97M-V single point in our DFT code, with a search for lower electronic states, 2 runs (140 to 147 atoms): 1,361 to 1,389 s each on 16 vCPUs (AMD EPYC, Intel Xeon).", "rev-vdW-DF2 single point of a molecule in our DFT code, with a search for lower electronic states, 2 runs (3 to 10 atoms): 11 to 20 s each on 8 vCPUs (AMD EPYC, Intel Xeon).", "RPBE single point of a molecule in our DFT code, with a search for lower electronic states, 2 runs (3 to 10 atoms): 6 to 30 s each on 8 vCPUs (AMD EPYC, Intel Xeon).", "HSE06-D3(BJ) single point of a molecule in our DFT code, with a search for lower electronic states, 2 runs (3 to 10 atoms): 12 to 24 s each on 8 vCPUs (AMD EPYC, Intel Xeon).", "ωB97M-V single point of a molecule in our DFT code, with a search for lower electronic states, 2 runs (3 to 10 atoms): 34 to 150 s each on 8 vCPUs (AMD EPYC, Intel Xeon).", "rev-vdW-DF2 single points on 6 structures in our DFT code, with a search for lower electronic states (150 atoms): 309 s on 16 vCPUs (AMD EPYC).", "RPBE single points on 6 structures in our DFT code, with a search for lower electronic states (150 atoms): 277 s on 16 vCPUs (Intel Xeon 6975P-C).", "HSE06-D3(BJ) single points on 6 structures in our DFT code, with a search for lower electronic states (150 atoms): 3,061 s on 16 vCPUs (AMD EPYC).", "ωB97M-V single points on 6 structures in our DFT code, with a search for lower electronic states (150 atoms): 7,169 s on 16 vCPUs (AMD EPYC).", "r²SCAN+rVV10 force constants by finite differences in our DFT code, 7 runs (140 to 150 atoms): 798 to 3,505 s each on 16 vCPUs (AMD EPYC, Intel Xeon).", "r²SCAN+rVV10 force constants by finite differences in our DFT code, 2 runs (3 to 10 atoms): 35 to 195 s each on 8 vCPUs (AMD EPYC, Intel Xeon)."]}